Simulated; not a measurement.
{"property": "binding energies and charge levels of a defect pair", "host": "germanium", "formula": "Ge", "space_group": "Fd-3m", "defect": "B on a site of Ge next to an interstitial Li", "symbol": "B_Ge–Li_i", "method": "The defects' values and the gaps are calculated by DFT, and not measured. The main ones are the hybrid HSE06's, with r²SCAN's beside them where those were obtained. The program is the DFT code, a plane-wave PAW code, at 420 eV, with one mean-value k-point in each supercell. In every functional the cell is held at r²SCAN's lattice, and the host's sites and the distances between them are r²SCAN's. At each charge r²SCAN relaxed many starts in the small cell (sites, bonds made or broken, spins and random moves), and the best of those in the main cell. HSE06 then relaxed the best few at the charges that might be stable, with further starts where a carrier might settle on one atom. In the main cell the lowest states' energies add r²SCAN's change from that k-point to a 2×2×2 mesh. Charged cells have Kumagai and Oba's correction (Phys. Rev. B 89, 195205), by our own code, with the static permittivity. Band edges are the perfect crystal's in the same functional, a hybrid's from a coarse mesh plus r²SCAN's change to a fine one, and they aren't shifted to the measured gap. As a check of the size, r²SCAN's lowest structures were relaxed again in the large cell. There is no spin–orbit coupling, dispersion term or vibrational energy. Each run's spin is collinear and fixed. Open shells with no net spin were tried only on dangling bonds in a covalent crystal, or where some moments had turned over by themselves. Holes on separate anions were mostly tried only with parallel spins, so their net spin is undecided.", "known_error": "Against 60 measured levels of pairs, most of them in Si and none a deep one in an oxide, this method's HSE06 missed by 0.09 eV on average and by at most 0.42, so close levels or spins may be in the wrong order, and 14 of the 60 came out metastable or at or beyond a band's edge. Against 18 measured binding energies HSE06 missed by 0.21 eV on average and by at most 0.74, nearly always binding too strongly. Other functionals' values weren't checked against measurements. Levels in wide-gap oxides and nitrides are probably less sure, since they move with the share of exact exchange. The large cell moved about 95% of r²SCAN's levels and bindings by 0.09 eV or less, though it tends to move a layered host's further. Searching 61 defects again, with three times the random moves, found a lower state in HSE06 for 5 of them, by 0.2 to 0.5 eV, and at 7 of 183 stable charges.", "definitions": "The two parts are nearest neighbours of their kinds of site, and an interstitial lies beside its partner or on an atom beside it. A binding energy is the separate parts' energy less the pair's, so it's positive where they attract. At a fixed charge the parts share it in the cheapest way that their counted states allow, which may leave a hole (h⁺) or an electron (e⁻) to the crystal. At a given Fermi level each has its own stable charge, and electrons come and go at that level. A neutral defect is the lowest of its neutral state and its charged ones with their carriers given to the crystal, at the band's edge or self-trapped. Each charge has the lowest sites, shape and spin that were found for it, so a level may join states on unlike sites. Levels are thermodynamic. Stable charges, structures and unlabelled values are HSE06's. A level at or just beyond an edge is of a localised state, and may lie inside the real gap, above all where HSE06's is too narrow. Another functional's values are for the same charges, from its own valence band, and may lie outside its own gap. They're left out where no such state was obtained in it, or its lowest isn't counted. A state isn't counted if a carrier has over 30% of its weight spread on the far half of the atoms, so shallow, hydrogen-like levels are missing, and such a donor or acceptor shows as charged across the gap. Nor is one in which the host breaks down at an extreme charge, by joining its anions with more holes than the parts bring or by further atoms leaving their sites, though most that have a milder charge's shape do count, as do most pairs with v_O at +2. Such states weren't searched in full. A state's energy is its cell's less the perfect cell's, with its electrons exchanged at the valence band's top and no reservoir for its atoms. Its nearest atoms are in Å from its middle. An atom's moment is the spin in its share of the cell, which can be a neighbour's dangling bond's. A small v is a vacancy.", "notes_with_values_in_HSE06_unless_they_name_another_method": [], "band_gap_eV": {"HSE06": 0.75, "r2SCAN": 0.35}, "binding_energies": {"at_fixed_charge": [{"reaction": "B_Ge(-1) + Li_i(+1) → B_Ge–Li_i(0)", "binding_eV": {"HSE06": 0.31, "r2SCAN": 0.3, "r2SCAN_in_the_large_cell": 0.29}}], "by_fermi_level_in_HSE06": [{"fermi_level": "the valence band's top", "reaction": "B_Ge(-1) + Li_i(+1) → B_Ge–Li_i(0)", "binding_eV": {"HSE06": 0.31}}, {"fermi_level": "mid-gap", "reaction": "B_Ge(-1) + Li_i(+1) → B_Ge–Li_i(0)", "binding_eV": {"HSE06": 0.31}}, {"fermi_level": "the conduction band's bottom", "reaction": "B_Ge(-1) + Li_i(+1) → B_Ge–Li_i(0)", "binding_eV": {"HSE06": 0.31}}], "between_neutral_defects_in_HSE06": {"binding_eV": {"HSE06": 1.06}, "with_their_carriers_in_the_crystal": ["B_Ge(-1)", "Li_i(+1)"]}}, "stable_charges_in_HSE06": [0], "charge_transition_levels": [], "parts_alone": {"B_Ge": {"stable_charges_in_HSE06": [-1], "charge_transition_levels": []}, "Li_i": {"stable_charges_in_HSE06": [1], "charge_transition_levels": []}}, "states": [{"method": "HSE06, with r²SCAN's change to the finer mesh in its energy", "charge": 0, "stable_for_fermi_levels_eV": [0.0, 0.75], "net_spin_μB": 0, "structure": "One B lies on a 4-fold site of Ge, with 4 Ge at 2.15 to 2.19 Å and 1 Li at 2.29 Å. One Li lies between the sites, with 1 B at 2.29 Å and 9 Ge at 2.54 to 2.92 Å. Those two atoms are 2.29 Å apart.", "energy_eV": {"HSE06": 3935.528}, "of_which_Kumagai_Oba_correction_eV": 0, "nearest_atoms": ["B -0.66 -0.66 0.66", "Li 0.66 0.66 -0.66", "Ge -1.90 -1.91 1.90", "Ge 0.58 -1.98 -0.58", "Ge 0.58 0.58 1.98", "Ge -1.98 0.58 -0.58", "Ge 2.15 2.15 0.75", "Ge -0.75 2.15 -2.15", "Ge 2.15 -0.75 -2.15", "Ge 0.75 3.58 -0.75", "Ge 3.58 0.75 -0.75", "Ge 0.75 0.75 -3.58"], "next_state_found": {"method": "HSE06, with r²SCAN's change to the finer mesh in its energy", "higher_by_eV": {"HSE06": 0.16}, "net_spin_μB": 0, "structure": "One Li lies between the sites, with 9 Ge at 2.49 to 2.83 Å and 1 B at 2.84 Å. One B lies on a 4-fold site of Ge, with 4 Ge at 2.15 to 2.18 Å. Those two atoms are 2.84 Å apart."}}], "search": {"charges_tried": [-2, -1, 0, 1, 2], "r2SCAN_relaxations_in_the_small_cell": 253, "r2SCAN_relaxations_in_the_main_cell": 11, "HSE06_relaxations": 2}, "host_crystal": {"lattice": "relaxed in r²SCAN", "primitive_cell_Å": ["0.0000 2.8377 -2.8377", "-2.8373 -2.8377 0.0000", "0.0000 2.8377 2.8377"], "atoms_Å": ["Ge -2.1280 0.7094 -2.1283", "Ge -0.7093 2.1283 2.1283"], "static_permittivity_in_r2SCAN_xx_yy_zz": [17.6, 17.6, 17.6], "supercells": {"small": {"atoms": 64, "nearest_image_Å": 11.3}, "main": {"atoms": 216, "nearest_image_Å": 17.0, "matrix": [[3, 6, 3], [3, 0, 3], [3, 0, -3]], "k_point": [0.23, -0.23, -0.25]}, "large": {"atoms": 440, "nearest_image_Å": 23.7}}}, "run_times": ["search of many r²SCAN relaxations, four at a time, in the small cell, 9 runs (64 to 65 atoms): 558 to 2,556 s each on 16 vCPUs (AMD EPYC).", "r²SCAN relaxation, in the main cell: 79 s on 32 vCPUs (AMD EPYC).", "r²SCAN relaxation, in the main cell, 11 runs: 6 to 11 s each on one H100.", "HSE06 band edges, in the primitive cell (2 atoms): 10 s on 32 vCPUs (AMD EPYC).", "r²SCAN band edges, in the primitive cell, 2 runs (2 atoms): 6 to 20 s each on 32 vCPUs (AMD EPYC).", "HSE06 relaxation, in the main cell, 3 runs: 16 to 18 s each on one H100.", "r²SCAN single point, in the main cell on 2×2×2 k-points: 239 s on 32 vCPUs (AMD EPYC).", "r²SCAN single point, in the main cell on 2×2×2 k-points, 7 runs: 11 to 21 s each on one H100.", "r²SCAN single point, in the main cell, 2 runs: 5 s each on one H100.", "r²SCAN relaxation, in the large cell, 2 runs: 14 to 19 s each on one H100."]}